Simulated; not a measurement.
{"formula": "Al2O3", "space_group": "Pbcn", "property": "Seebeck coefficient against doping and temperature", "of": {"carriers": "electrons"}, "method": {"name": "Boltzmann equation at a constant relaxation time, on HSE06's bands with spin–orbit coupling, as our own script fitted them to its levels and r²SCAN's", "program": "The DFT code and BoltzTraP2 26.3.1", "known_error": "In our only tests with gaps over 1 eV in r²SCAN, on three oxides and TiCoSb, whose gaps reach 2.2 eV, it fell short of all 14 measured coefficients, typically by a third."}, "notes": ["BoltzTraP2 interpolated the bands from 124 k-points that symmetry leaves distinct, and misses further points near the edges by about 3 meV.", "Each mass is that of one parabolic band with as many electrons and the same conductivity or Seebeck coefficient.", "The values without an axis are for grains of all orientations side by side.", "While one sign of carrier conducts, the coefficient depends on how the relaxation time changes with energy, and not on its length. The second set of values has scattering in proportion to the density of states, which in doped crystals missed measurements by more, nearly always falling short, and sometimes had the wrong sign.", "The highest power factor is sought among the dopings of 10¹⁷ to 10²¹ per cm³ that give the coefficient the carriers' own sign, and leave the Fermi level within 0.5 eV of the gap.", "Doping only moves the Fermi level in the static crystal's bands, which is crude at 10²¹ per cm³. Phonon drag and polarons are left out, and whether the crystal can be so doped or so heated isn't calculated.", "The remaining notes are on the crystal's structure and ground state.", "The gap in r²SCAN is typically 20 to 30% too narrow, by our tests."], "caution": "Some of these results are doubtful; see the notes after them.", "structure": {"cell": {"a": 7.018, "b": 4.798, "c": 4.939}, "sites": [["Al", "8d", 0.1093, 0.2479, 0.031], ["O", "4c", 0, 0.9501, 0.25], ["O", "8d", 0.1541, 0.393, 0.3981]], "relaxed_in": "r²SCAN", "starting_structure": "a calculated one from the Materials Project"}, "values": {"net_doping_per_cm3": [1e+18, 1e+19, 1e+20, 1e+21], "seebeck_coefficient_microvolt_per_K": {"300 K": [-367, -180, -52, null], "600 K": [-456, -262, -98, null], "900 K": [-509, -313, -136, null]}, "seebeck_coefficient_with_scattering_by_density_of_states_microvolt_per_K": {"300 K": [-318, -140, -32, null], "600 K": [-408, -217, -66, null], "900 K": [-460, -266, -97, null]}, "seebeck_coefficient_by_axis_microvolt_per_K": {"a": {"300 K": [-367, -180, -52, null], "600 K": [-456, -262, -98, null], "900 K": [-509, -313, -136, null]}, "b": {"300 K": [-367, -180, -52, null], "600 K": [-456, -262, -98, null], "900 K": [-509, -313, -136, null]}, "c": {"300 K": [-367, -180, -52, null], "600 K": [-456, -262, -98, null], "900 K": [-510, -313, -136, null]}}, "conductivity_over_relaxation_time_1e18_per_ohm_m_s": {"300 K": [0.075, 0.74, 7.1, null], "600 K": [0.073, 0.73, 7.0, null], "900 K": [0.071, 0.71, 6.9, null]}, "conductivity_over_relaxation_time_by_axis_1e18_per_ohm_m_s": {"a": {"300 K": [0.074, 0.74, 7.0, null], "600 K": [0.072, 0.72, 6.9, null], "900 K": [0.071, 0.71, 6.8, null]}, "b": {"300 K": [0.074, 0.74, 7.1, null], "600 K": [0.073, 0.72, 7.0, null], "900 K": [0.071, 0.71, 6.8, null]}, "c": {"300 K": [0.076, 0.75, 7.2, null], "600 K": [0.074, 0.74, 7.1, null], "900 K": [0.073, 0.72, 7.0, null]}}, "fermi_level_above_the_conduction_band_bottom_eV": {"300 K": [-0.04, 0.03, 0.2, null], "600 K": [-0.14, -0.02, 0.19, null], "900 K": [-0.27, -0.08, 0.17, null]}, "conductivity_mass_in_electron_masses": {"300 K": [0.38, 0.38, 0.4, null], "600 K": [0.39, 0.39, 0.4, null], "900 K": [0.39, 0.4, 0.41, null]}, "seebeck_mass_in_electron_masses": {"300 K": [0.37, 0.37, 0.38, null], "600 K": [0.37, 0.38, 0.38, null], "900 K": [0.38, 0.38, 0.38, null]}, "highest_power_factor_over_relaxation_time_1e10_W_per_m_K2_s": {"300 K": 2.5, "600 K": 7.1, "900 K": 13}, "doping_at_that_power_factor_per_cm3": {"300 K": 2e+19, "600 K": 6e+19, "900 K": 1e+20}, "seebeck_coefficient_at_that_power_factor_microvolt_per_K": {"300 K": -129, "600 K": -133, "900 K": -134}, "gap_of_these_bands_eV": 7.5}, "ground_state": {"method": "r²SCAN", "program": "dft", "energy_above_hull_meV_per_atom": 101, "magnetic_order": "none"}, "notes_on_the_results": {"notes": ["The bands are r²SCAN's, corrected by a fit to HSE06's own levels at 48 k-points. Near the edges the fit misses a point that is left out of it by about 3 meV, on average.", "The bands have a gap of 7.50 eV, against a gap of 6.56 eV in r²SCAN with spin–orbit coupling.", "Within 0.3 eV of their bottom, the conduction bands have minima at Γ (one valley).", "A null Seebeck coefficient at one doping is where the Fermi level would lie over 0.5 eV beyond the gap, which wasn't calculated.", "The remaining notes are on the crystal's structure and ground state.", "The crystal lies 101 meV per atom above another structure of this formula, a measured one (COD 2300448) in space group R-3c."]}, "run_times": {"this_property": ["r²SCAN+SOC single point with band energies, 4 runs (20 atoms, 72 k-points): from 34 s (bands at 10 k-points) to 82 s (bands at 65 k-points) on 16 vCPUs (AMD EPYC), summing to 3.8 min.", "Gaussian-process model of a hybrid's correction to the bands, 3 runs: 1 to 2 s each on 4 vCPUs (AMD EPYC), summing to 4 s.", "HSE06+SOC single point with band energies, 2 runs (20 atoms, 24 k-points, light settings): 4.6 min (bands at 17 k-points) and 14 min (bands at 21 k-points) on 16 vCPUs.", "BoltzTraP2, band interpolation and Boltzmann transport (20 atoms, 12 bands, 124 irreducible k-points): 6 s on 4 vCPUs (AMD EPYC).", "BoltzTraP2, band interpolation and search for valleys (20 atoms, 12 bands, 124 irreducible k-points): 3 s on 4 vCPUs (AMD EPYC).", "Together these used 6.1 vCPU-hours."]}}